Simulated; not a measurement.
{"formula": "Hg2SbBr", "space_group": "Pmma", "property": "Bader charges", "method": {"name": "r²SCAN+rVV10, with Bader's analysis of the density", "program": "our DFT code", "known_error": "In our tests on over 100 crystals, our DFT code's and VASP's mean charges of an element differed by 0.01 e in the median, and by about 0.3 e at most, in perchlorates, where our DFT code's match a calculation with all the electrons."}, "notes": ["A Bader charge is not an oxidation state: in a salt it's usually smaller, and in an alloy it also counts how the atoms share the space.", "Our own script averages the atoms' charges, and gives any maximum of the density on a bond between two like atoms of a non-metal or metalloid to those atoms.", "The values leave out spin–orbit coupling."], "caution": "The crystal's structure or ground state is in some doubt; see the notes after the results.", "values": {"mean_charges_e": {"Hg": 0.15, "Sb": 0.26, "Br": -0.55}, "mean_basin_volumes_Å3": {"Hg": 29.7, "Sb": 33.4, "Br": 35.6}}, "structure": {"cell": {"a": 7.352, "b": 5.045, "c": 6.926}, "sites": [["Hg", "2a", 0, 0, 0], ["Hg", "2f", 0.25, 0.5, 0.4297], ["Sb", "2e", 0.25, 0, 0.2836], ["Br", "2f", 0.25, 0.5, 0.8247]], "relaxed_in": "r²SCAN+rVV10", "starting_structure": "a calculated one from the Alexandria database"}, "ground_state": {"method": "r²SCAN+rVV10", "program": "our DFT code", "energy_above_hull_meV_per_atom": 35, "magnetic_order": "none"}, "notes_on_the_results": {"notes": ["The remaining notes are on the crystal's structure and ground state.", "The crystal's relaxation began in space group P2_1/c with 16 atoms in the primitive cell, and ended within 0.03 Å of the higher symmetry of space group Pmma.", "In r²SCAN+rVV10, a gap as narrow as this crystal's is often half the real one, or less."]}, "run_times": {"this_property": ["Our DFT code, r²SCAN+rVV10 single point with Bader charges (8 atoms, 144 k-points): 36 s on 4 vCPUs (Intel Xeon)."]}}